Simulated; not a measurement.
{"formula": "KNpO3", "space_group": "Pnma", "property": "Bader charges", "method": {"name": "r²SCAN+U (U = 1 eV on Np), with Bader's analysis of the density", "program": "our DFT code", "known_error": "In our tests on over 100 crystals, our DFT code's and VASP's mean charges of an element differed by 0.01 e in the median, and by about 0.3 e at most, in perchlorates, where our DFT code's match a calculation with all the electrons."}, "notes": ["A Bader charge is not an oxidation state: in a salt it's usually smaller, and in an alloy it also counts how the atoms share the space.", "Our own script averages the atoms' charges, and gives any maximum of the density on a bond between two like atoms of a non-metal or metalloid to those atoms.", "The values leave out spin–orbit coupling.", "The remaining notes are on the crystal's structure and ground state.", "The ground state's moments on neptunium are the spins alone, without the orbital moments that spin–orbit coupling brings. The real moments on neptunium, and their order, may be quite different, or they may vanish.", "With spin–orbit coupling a gap in r²SCAN+U is usually too narrow, so it needn't be nearer the real one than the gap without.", "r²SCAN+U can choose the wrong magnetic order, or give one to a crystal that really has none."], "structure": {"cell": {"a": 6.083, "b": 8.593, "c": 6.093}, "sites": [["K", "4c", 0.0011, 0.25, 0.4991], ["Np", "4a", 0, 0, 0], ["O", "4c", 0.4989, 0.25, 0.524], ["O", "8d", 0.2364, 0.5135, 0.7693]], "relaxed_in": "r²SCAN+U (U = 1 eV on Np)", "starting_structure": "a calculated one from the Open Quantum Materials Database"}, "values": {"mean_charges_e": {"K": 0.85, "Np": 2.7, "O": -1.18}, "mean_basin_volumes_Å3": {"K": 18.4, "Np": 15.2, "O": 15.3}}, "ground_state": {"method": "r²SCAN+U", "program": "our DFT code", "energy_above_hull_meV_per_atom": 25, "magnetic_order": "ferromagnetic"}, "run_times": {"this_property": ["Our DFT code, r²SCAN+U single point with Bader charges (20 atoms, 144 k-points, spin-polarised): 55 s on 16 vCPUs (Intel Xeon)."]}}